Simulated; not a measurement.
{"formula": "InSbS", "space_group": "C2/m", "property": "point defect", "of": {"defect": "Cl on S's site"}, "method": {"name": "DD-RSH-CAM supercell at one k-point, with the atoms held where r²SCAN+rVV10 left them after a search in PBEsol, and corrected for its size", "program": "Our DFT code for the hybrid's energies, with VASP 6.6.1 for the search and the defect's orbitals, our DFT code for the band gap and the permittivities, and pydefect 0.10.1 for the correction", "known_error": "Seventeen donors' levels were 0.19 eV from measured ones on average, but the six deeper than 0.1 eV were 0.4 off and the worst 1.7. Those checks against measurement, and any on this hybrid's levels in the notes, took its energies from VASP, and weren't repeated with our DFT code's, which are used here."}, "notes": ["Charges from +1 to −3 were calculated, in a supercell of 48 atoms whose images lie 11.2 Å apart. There, at one mean-value k-point, away from Γ, VASP relaxed 19 defect structures with PBEsol, and then, with r²SCAN+rVV10, the best at each charge that the defect held. A relaxation stops, often at its first step in the second functional, once it is predicted to gain under 4 meV more in the first or 8 meV in the second, and that gain is counted. One that runs out of steps may have up to 50 meV left. The size correction (after Kumagai and Oba) uses a static permittivity of 7.8 to 12.8 by axis.", "Only the nearest neighbours are listed, so longer bonds may be left out.", "The remaining notes are on the crystal's structure and ground state.", "Without spin–orbit coupling, a narrow gap in r²SCAN+rVV10 of a compound of Sb, Te, Hg or Tl can be too wide as well as too narrow."], "caution": "The crystal's structure or ground state is in some doubt; see the notes after the results.", "structure": {"cell": {"a": 12.235, "b": 3.984, "c": 7.87, "beta": 112.81}, "sites": [["In", "4i", 0.176, 0, 0.1063], ["Sb", "4i", 0.1584, 0, 0.448], ["S", "4i", 0.3891, 0, 0.1122]], "relaxed_in": "r²SCAN+rVV10", "starting_structure": "a calculated one from the Alexandria database"}, "values": {"host_band_gap_eV": 1.53, "stable_charges": [1, -1], "further_charges_may_be_stable": true, "transition_levels": [{"charges": "+1/-1", "above_valence_band_eV": 1.21, "below_conduction_band_eV": 0.32}]}, "ground_state": {"method": "r²SCAN+rVV10", "program": "our DFT code", "energy_above_hull_meV_per_atom": 57, "magnetic_order": "none"}, "notes_on_the_results": {"notes": ["VASP then ran DD-RSH-CAM on five of the defect's structures and on the perfect cell, with the atoms held. Those are the states that were stable in r²SCAN or might become so, and the hybrid hasn't tested any other charge. The valence-band top is the perfect cell's highest level, moved by r²SCAN's step from its k-point to the true top, and the gap of 1.5 eV is DD-RSH-CAM's by our DFT code. These values leave out spin–orbit coupling, which narrows the ground state's gap by 0.06 eV. DD-RSH-CAM's share of exact exchange falls from 100% at short range to 12% at long range, which is the inverse of the crystal's electronic permittivity, and is half way between at 0.4 Å. Our DFT code then ran each of VASP's DD-RSH-CAM supercells again, with its own PAW files, starting from VASP's spins, and sought no other spin. The hybrid's energies and forces, the potentials for its size corrections and the perfect cell's levels are all our DFT code's. VASP's runs give only the shapes and heights of the defect's orbitals, which decide whether a state counts, and the atoms' shares of the spin.", "As the Fermi level rises through the gap, the defect's charge goes from +1 to −1. (+1/−1) lies 1.21 eV above the valence-band top and 0.32 eV below the conduction-band bottom. It takes more than one electron at once, but there the charge 0 lies 0.07 eV higher, so near that a negative U isn't shown.", "Counting from the valence-band top, the study from r²SCAN+rVV10's energies, in HSE06's gap of 1.4 eV, has (+1/−1) at 1.01 eV. That puts (+1/−1) 0.40 eV below HSE06's conduction-band bottom.", "At a charge of +1, it has 3 In at 2.69 to 2.75 Å, where S had 3 In at 2.55 to 2.59 Å. At a charge of −1, it has 3 In at 2.61 to 3.15 Å, where S had 3 In at 2.55 to 2.59 Å, and lies 0.5 Å off the site.", "The remaining notes are on the crystal's structure and ground state.", "The crystal lies 57 meV per atom above another structure of this formula, one from our own calculations in space group Pnma."]}, "run_times": {"this_property": ["Our DFT code, r²SCAN DFPT permittivity and Born charges with their ground state (6 atoms, 108 k-points, further k-points of its own for the field's response): 33 s on 16 vCPUs (AMD EPYC).", "Our DFT code, RPA@r²SCAN dielectric matrix at one q-point with its ground state (6 atoms, 3 k-points, 738 empty bands, 150 eV screening cutoff): 32 s on 16 vCPUs (Intel Xeon).", "Our DFT code, DD-RSH-CAM single point (6 atoms, 108 k-points): 2.3 min on 16 vCPUs (Intel Xeon).", "Our DFT code, DD-RSH-CAM's screened stand-in single point with band energies (6 atoms, 108 k-points, bands at 5 k-points): 2.3 min on 16 vCPUs (AMD EPYC).", "Our DFT code, r²SCAN single point, 2 runs (6 atoms): 3 s (60 k-points) and 10 s (240 k-points) on 4 vCPUs.", "Our DFT code, r²SCAN single point with band energies (6 atoms, 60 k-points, bands at 114 k-points): 4 s on 16 vCPUs (AMD EPYC).", "Our DFT code, r²SCAN single point with band energies, 4 runs (6 atoms): from 3 s (60 k-points, bands at 11 k-points) to 12 s (108 k-points, bands at 4 k-points) on 4 vCPUs, summing to 24 s.", "Our DFT code, HSE06 single point with band energies (6 atoms, 108 k-points, bands at 5 k-points): 82 s on 16 vCPUs (AMD EPYC).", "Our DFT code, r²SCAN DFPT Γ-point phonons, permittivity and Born charges with their ground state (6 atoms, 108 k-points, further k-points of its own for the field's response): 32 s on 16 vCPUs (AMD EPYC).", "pydefect, finite-size charge corrections, 28 runs: 2 to 4 s each on 4 vCPUs, summing to 66 s.", "Our DFT code, DD-RSH-CAM single point of a supercell, 6 runs (48 atoms, 1 k-point): from 5.2 min to 26 min (spin-polarised) on 4 vCPUs (Intel Xeon), summing to 78 min.", "Its runs, timed or not, include those on the perfect crystal, and the semilocal search for the defect's structures."]}}